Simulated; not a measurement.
{"formula": "Ce3Zn11", "space_group": "Immm", "property": "magnetic moments under pressure", "method": {"name": "r²SCAN, from cells of slightly less and more volume with the shape and atoms relaxed, at 0 K", "program": "dft", "known_error": "In our tests of r²SCAN on three strongly magnetic metals, the net moment's fall with pressure was within 12% of the measured one in two of them, but three times too small in YFe₂, and in 29 crystals whose d ln m/d ln V was 1 or more, another meta-GGA found no magnetic order in half, and typically differed by a factor of two in the rest."}, "notes": ["The remaining notes are on the crystal's structure and ground state.", "r²SCAN leaves the 4f electron of trivalent Ce at the Fermi level, which can make an insulator a metal. A partly filled 4f shell has several states in r²SCAN, and a calculation can end in one that is up to 0.1 eV per atom above the lowest.", "r²SCAN can give a metal moments that are too large, or that the real one lacks, and can choose the wrong order."], "caution": "Some of these results are doubtful; see the notes after them.", "structure": {"cell": {"a": 4.462, "b": 8.748, "c": 13.257}, "sites": [["Ce", "2a", 0, 0, 0], ["Ce", "4i", 0, 0, 0.2955], ["Zn", "2d", 0.5, 0, 0.5], ["Zn", "4h", 0, 0.1817, 0.5], ["Zn", "8l", 0, 0.2848, 0.1405], ["Zn", "8l", 0, 0.3575, 0.3428]], "relaxed_in": "r²SCAN", "starting_structure": "a calculated one from the Materials Project"}, "values": {"log_moment_slope_with_log_volume": null, "hydrostatic_bulk_modulus_GPa": null}, "ground_state": {"method": "r²SCAN", "program": "dft", "energy_above_hull_meV_per_atom": 7, "magnetic_order": "ferromagnetic", "kind_of_order_is_decided_in_this_method": false}, "notes_on_the_results": {"notes": ["Under pressure the cell's shape doesn't follow smoothly, so the numbers that follow may be far off, and don't count as results. With 2% less and more volume (steps of 0.02 in ln V), and the shape and atoms relaxed, in the same magnetic order, the pressure changes by +1.62 and −1.25 GPa, which is a bulk modulus of 71.6 GPa. Each 1% of volume changes a by 0.26%, b by 0.38% and c by 0.37%. The integral of the spin density's size, which is 0.26 μB per atom, changes by −17.61% when squeezed and by +0.90% when stretched, but some spins turn over, so no slope is given.", "Its elastic constants didn't settle whether the structure is mechanically stable, and these results are for it with its symmetry kept.", "The remaining notes are on the crystal's structure and ground state.", "The magnetic order is undecided, since the states that were compared may fill their orbitals differently."]}, "run_times": {"this_property": ["r²SCAN relaxation in a fixed cell, 7 runs (14 atoms, 400 k-points, spin-polarised): from 5.0 min (4 steps) to 8.4 min (5 steps) on 16 vCPUs, summing to 44 min.", "r²SCAN relaxation in a fixed cell (14 atoms, 400 k-points, spin-polarised, 4 steps): 12 min on 32 vCPUs (AMD EPYC).", "r²SCAN relaxation in a fixed cell, with its SCF unconverged (14 atoms, 400 k-points, spin-polarised): 4.2 min on 16 vCPUs (AMD EPYC).", "Together these used 19 vCPU-hours."]}}